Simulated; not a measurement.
{"formula": "Sr3Au2Ga4", "space_group": "C2/m", "property": "plasma frequency and Fermi velocity", "method": {"name": "r²SCAN", "program": "The DFT code and BoltzTraP2 26.3.1", "known_error": "In our tests on 28 metals, its plasma frequencies missed the measured ones by 13% in the median and were mostly too high, most of all in the magnets Fe and FeSn, at 1.7 and 2.6 times the measured."}, "notes": ["BoltzTraP2 interpolated the bands from 1990 irreducible k-points. The sums over the Fermi surface are at 300 K, without spin–orbit coupling. The plasma frequency is Drude's, unscreened. All electrons are taken to have one mean free path λ, which isn't calculated. Correlations that make electrons heavier are left out."], "structure": {"cell": {"a": 11.804, "b": 4.417, "c": 8.99, "beta": 102.82}, "sites": [["Sr", "2a", 0, 0, 0], ["Sr", "4i", 0.3279, 0, 0.336], ["Au", "4i", 0.3891, 0, 0.7237], ["Ga", "4i", 0.0482, 0, 0.3862], ["Ga", "4i", 0.2726, 0, 0.9418]], "relaxed_in": "r²SCAN", "starting_structure": "a calculated one from the Alexandria database"}, "values": {"plasma_frequency_eV": 3.86, "rms_fermi_velocity_1e5_m_per_s": 5.63, "resistivity_times_mean_free_path_1e-16_ohm_m2": 20.4, "lowest_plasma_frequency_eV": 3.06, "highest_plasma_frequency_eV": 4.64, "resistivity_times_mean_free_path_along_best_axis_1e-16_ohm_m2": 14.8, "resistivity_times_mean_free_path_along_worst_axis_1e-16_ohm_m2": 28.3}, "ground_state": {"method": "r²SCAN", "program": "dft", "energy_above_hull_meV_per_atom": 23, "magnetic_order": "none"}, "notes_on_the_results": {"notes": ["The plasma frequency is 4.64 eV along b, 3.72 at 18° from c and 3.06 at 18° from the normal to the bc plane, with a root mean square of 3.86. On their own k-mesh, these sums have 0.46 states per eV and atom at the Fermi level.", "The resistivity times λ is 14.8 × 10⁻¹⁶ Ω m² along b, 22.6 at 4° from the normal to the ab plane and 28.3 at 4° from a, with a harmonic mean of 20.4."]}, "run_times": {"this_property": ["r²SCAN single point with band energies, 8 runs (9 atoms, 200 k-points): from 13 s (bands at 264 k-points) to 32 s (bands at 320 k-points) on 16 vCPUs (AMD EPYC), summing to 3.0 min.", "BoltzTraP2, band interpolation and Boltzmann transport, 4 runs (9 atoms, 6 bands): from 4 s (112 irreducible k-points) to 21 s (1,990 irreducible k-points) on 4 vCPUs (AMD EPYC), summing to 40 s.", "Together these used 51 vCPU-minutes."]}}